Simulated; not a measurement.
{"formula": "Eu2OsH6", "space_group": "Fm-3m", "property": "band gap and magnetic moments under pressure", "method": {"name": "r²SCAN, from cells of slightly less and more volume with the shape and atoms relaxed, at 0 K", "program": "dft", "known_error": "In our tests of r²SCAN on nine mostly stiff crystals without moments, the gap's dE/d ln V was on average 1.0 eV from the measured one and its dE/dP 7 meV per GPa, though a soft crystal's error per GPa can be many times that, and those tests say nothing of a magnet's slopes."}, "notes": ["The remaining notes are on the crystal's structure and ground state.", "r²SCAN can make the volume of a compound of divalent Eu 5% too small.", "r²SCAN puts europium's filled 4f states too high, so the real gap may be much wider than r²SCAN's.", "The ground state's two gaps alone don't show whether spin–orbit coupling has inverted the bands.", "With spin–orbit coupling a gap in r²SCAN is usually too narrow, unless the bands are inverted, so it needn't be nearer the real one than the gap without.", "r²SCAN can choose the wrong magnetic order, or give one to a crystal that really has none."], "caution": "Some of these results are doubtful; see the notes after them.", "values": {"gap_slope_with_pressure_meV_per_GPa": -16.0, "gap_slope_with_log_volume_eV": 0.93, "least_direct_gap_slope_with_log_volume_eV": 0.84, "log_moment_slope_with_log_volume": 0.02, "hydrostatic_bulk_modulus_GPa": 58.2}, "structure": {"cell": {"a": 7.501}, "sites": [["Eu", "8c", 0.25, 0.25, 0.25], ["Os", "4a", 0, 0, 0], ["H", "24e", 0.2302, 0, 0]], "relaxed_in": "r²SCAN", "starting_structure": "a calculated one, made by putting other elements into a structure from the Materials Project or the Crystallography Open Database and relaxing it with the learned potential PET-OMat"}, "ground_state": {"method": "r²SCAN", "program": "dft", "energy_above_hull_meV_per_atom": 0, "band_gap_eV": 0.31, "band_gap_with_spin_orbit_eV": 0.16, "magnetic_order": "ferromagnetic"}, "notes_on_the_results": {"notes": ["With 1% less and more volume (steps of 0.01 in ln V), and the shape and atoms relaxed, in the same magnetic order, the pressure changes by +0.59 and −0.57 GPa, which is a bulk modulus of 58.2 GPa.", "The r²SCAN gap changes by −9 meV when squeezed and by +9 meV when stretched, so dE/d ln V is 0.93 eV and dE/dP is −16.0 meV per GPa.", "The least direct gap changes by −8 meV when squeezed and by +9 meV when stretched, so its dE/d ln V is 0.84 eV and its dE/dP is −14.4 meV per GPa.", "The integral of the spin density's size, which is 1.59 μB per atom, changes by −0.02% when squeezed and by +0.02% when stretched, so d ln m/d ln V is 0.02. The net moment doesn't change.", "A slope of under 1 eV in the volume is within the method's error, so even its sign is unsure.", "Spin–orbit coupling may invert the bands, and these values, which leave it out, could then be far off."]}, "run_times": {"this_property": ["r²SCAN relaxation in a fixed cell, 3 runs (9 atoms, 7×7×7 k-mesh, spin-polarised, 3 steps): 13 to 17 s each on 4 vCPUs (Intel Xeon), summing to 46 s.", "r²SCAN single point with band energies, 3 runs (9 atoms, 7×7×7 k-mesh, bands at 23 k-points, spin-polarised): 9 to 13 s each on 4 vCPUs (Intel Xeon), summing to 31 s.", "Together these used 5.1 vCPU-minutes."]}}